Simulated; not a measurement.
{"formula": "RbBa(NH2)3", "space_group": "C2/c", "property": "electric field gradients and quadrupole couplings", "method": {"name": "r²SCAN", "program": "dft", "known_error": "In our tests on 74 crystals, 83 quadrupole couplings of various elements lay typically 10% from the measured ones, and within 25% four times in five, though small ones can be far off."}, "notes": ["The gradients are for atoms at rest. Vzz is the tensor's principal value of largest size. A coupling is the size of eQVzz/h, for the isotope's tabulated quadrupole moment Q (Stone, IAEA, INDC(NDS)-0833, 2021). A site's number counts its element's sites in the structure's order.", "Our tests had no ²H, and no ¹⁴N in a molecule. Where water or a CH₃, NH₃ or NH₄ group turns, a measured coupling is an average, and can be far smaller.", "The remaining notes are on the crystal's structure and ground state.", "The gap in r²SCAN is typically 20 to 30% too narrow, by our tests."], "caution": "Some of these results are doubtful; see the notes after them.", "structure": {"cell": {"a": 6.7, "b": 12.8, "c": 7.596, "beta": 112.42}, "sites": [["Rb", "4e", 0, 0.2864, 0.25], ["Ba", "4a", 0, 0, 0], ["N", "4e", 0, 0.8393, 0.25], ["N", "8f", 0.2157, 0.4064, 0.6408], ["H", "8f", 0.0828, 0.2113, 0.8574], ["H", "8f", 0.1088, 0.4673, 0.6136], ["H", "8f", 0.1327, 0.349, 0.6776]], "relaxed_in": "r²SCAN", "starting_structure": "a guess, made by putting other elements into another crystal's structure, and relaxing or resizing it with learned potentials"}, "values": {"sites": {"Rb": {"Vzz_1e21_V_per_m2": 3.48, "asymmetry": 0.56, "isotope": "87Rb", "quadrupole_coupling_size_MHz": 11.2, "highest_NQR_line_MHz": 5.91}, "Ba": {"Vzz_1e21_V_per_m2": 13.2, "asymmetry": 0.86, "isotope": "137Ba", "quadrupole_coupling_size_MHz": 75.4, "highest_NQR_line_MHz": 42.1}, "N1": {"Vzz_1e21_V_per_m2": -7.39, "asymmetry": 0.86, "Vzz_axis": "at 90° to the line to its nearest atom, an H", "isotope": "14N", "quadrupole_coupling_size_MHz": 3.65, "highest_NQR_line_MHz": 3.53}, "N2": {"Vzz_1e21_V_per_m2": -6.93, "asymmetry": 0.86, "Vzz_axis": "at 90° to the line to its nearest atom, an H", "isotope": "14N", "quadrupole_coupling_size_MHz": 3.42, "highest_NQR_line_MHz": 3.3}, "H1": {"Vzz_1e21_V_per_m2": 3.82, "asymmetry": 0.13, "isotope": "2H", "quadrupole_coupling_size_MHz": 0.264, "highest_NQR_line_MHz": 0.206}, "H2": {"Vzz_1e21_V_per_m2": 3.74, "asymmetry": 0.11, "isotope": "2H", "quadrupole_coupling_size_MHz": 0.259, "highest_NQR_line_MHz": 0.201}, "H3": {"Vzz_1e21_V_per_m2": 3.78, "asymmetry": 0.12, "isotope": "2H", "quadrupole_coupling_size_MHz": 0.261, "highest_NQR_line_MHz": 0.204}}}, "ground_state": {"method": "r²SCAN", "program": "dft", "energy_above_hull_meV_per_atom": 2, "magnetic_order": "none"}, "notes_on_the_results": {"notes": ["By Löwdin's projections, N1's p orbital along the axis of Vzz holds 1.77 electrons, and the two across it 1.34 each on average; N2's p orbital along the axis of Vzz holds 1.76 electrons, and the two across it 1.36 each on average. These counts move charge from anions to cations, so they compare only between sites with like neighbours, and to about 0.03 electron. In our tests such counts followed large changes of a gradient, but not always those of about 10%.", "Where the asymmetry is near 1, Vzz's sign and axis say little."]}, "run_times": {"this_property": ["r²SCAN single point with electric field gradients (22 atoms, 180 k-points): 5 s on 16 vCPUs (AMD EPYC).", "r²SCAN single point (22 atoms, 180 k-points): 8 s on 16 vCPUs (AMD EPYC).", "Together these used 3.5 vCPU-minutes."]}}